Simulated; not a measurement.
{"series": "added X (10.4 per nm², or 3/4 for each (1×1) cell of the unreconstructed face), on bare Ag(111)", "what_changes": "the halogen X", "about": "These values are gathered from the members' own records, and the series may have further members that aren't given here. A pair of members is compared in the methods that have both. The methods disagree on it if two put it in opposite orders, each by more than any stated margin, and it's otherwise too close to tell if one is within that margin. Signs are counted likewise. A percentage is null where the mean size is within the margin. Agreement between methods doesn't show that they're right.", "quantities": [{"quantity": "the mean energy of 1/2 X₂(g) → X(surface), in eV", "methods_and_checks": ["r²SCAN+rVV10, on the lowest structures that a search on learned potentials and DFT's relaxations found. A mean or a change counts from the starting surface. RPBE and rev-vdW-DF2 are single points on the r²SCAN+rVV10 structures and lattice, and of those only rev-vdW-DF2 has dispersion. The cell keeps the untreated lattice, so a modified layer can be strained. Energies have no zero-point, thermal or spin–orbit terms, and none is a barrier. Against measurements, r²SCAN+rVV10 overbound atoms on metals by a mean 12% of their bonds (28% for halogens), where RPBE erred by 5%, and its shifts of levels were off by 38%. Both missed our marks."], "members": [{"member": "F", "note": "Back bonds broken in the cell: 11. Added atoms that lie beneath a neighbour: 2. Atoms other than H, N, O, S and halogens that lie over 1.2 Å from the starting places that they best match: 2 Ag (up to 2.4 Å; 2 lifted by over 1.5 Å, and at most 2.2).", "r²SCAN+rVV10": -2.62, "RPBE": -1.99, "rev-vdW-DF2": -2.27}, {"member": "Cl", "note": "Back bonds broken in the cell: 35. Added atoms that lie beneath a neighbour: 7. Atoms other than H, N, O, S and halogens that lie over 1.2 Å from the starting places that they best match: 12 Ag (up to 3.3 Å; 3 lifted by over 1.5 Å, and at most 3.2). With so many moved, another matching of the atoms could give far fewer broken and new bonds. New bonds among the surface's own atoms: 15 Ag–Ag. All the atoms left in one of its planes have slid sideways, and so changed their partners.", "r²SCAN+rVV10": -1.6, "RPBE": -0.94, "rev-vdW-DF2": -1.3}, {"member": "Br", "note": "Back bonds broken in the cell: 21. Added atoms that lie beneath a neighbour: 6. Atoms other than H, N, O, S and halogens that lie over 1.2 Å from the starting places that they best match: 3 Ag (up to 5.1 Å; 3 lifted by over 1.5 Å, and at most 4.6).", "r²SCAN+rVV10": -1.44, "RPBE": -0.8, "rev-vdW-DF2": -1.18}, {"member": "I", "note": "Back bonds broken in the cell: 33. Added atoms that lie beneath a neighbour: 4. Atoms other than H, N, O, S and halogens that lie over 1.2 Å from the starting places that they best match: 5 Ag (up to 6.2 Å; 5 lifted by over 1.5 Å, and at most 4.9). New bonds among the surface's own atoms: 6 Ag–Ag.", "r²SCAN+rVV10": -1.21, "RPBE": -0.6, "rev-vdW-DF2": -1.0}], "agreement": {"margin": 0.03, "all methods": {"on_each_member's_sign": {"agree": 4, "disagree": 0}, "on_each_pair's_order": {"agree": 6, "disagree": 0}}, "RPBE against r²SCAN+rVV10": {"on_each_member's_sign": {"agree": 4, "disagree": 0}, "on_each_pair's_order": {"agree": 6, "disagree": 0}, "mean_difference": 0.635, "mean_absolute_difference_as_percent_of_the_mean_size": 37.0, "mean_absolute_difference_in_changes_between_members_as_percent_of_their_mean_size": 3.6}, "rev-vdW-DF2 against r²SCAN+rVV10": {"on_each_member's_sign": {"agree": 4, "disagree": 0}, "on_each_pair's_order": {"agree": 6, "disagree": 0}, "mean_difference": 0.28, "mean_absolute_difference_as_percent_of_the_mean_size": 16.3, "mean_absolute_difference_in_changes_between_members_as_percent_of_their_mean_size": 10.5}}}, {"quantity": "the change of the work function, in eV", "methods_and_checks": ["r²SCAN+rVV10, on the lowest structures that a search on learned potentials and DFT's relaxations found. A mean or a change counts from the starting surface. RPBE and rev-vdW-DF2 are single points on the r²SCAN+rVV10 structures and lattice, and of those only rev-vdW-DF2 has dispersion. The cell keeps the untreated lattice, so a modified layer can be strained. Energies have no zero-point, thermal or spin–orbit terms, and none is a barrier. Against measurements, r²SCAN+rVV10 overbound atoms on metals by a mean 12% of their bonds (28% for halogens), where RPBE erred by 5%, and its shifts of levels were off by 38%. Both missed our marks. A rebuilt layer's shift of levels depends on the structure that its search ended in, which all the methods share. In 76 such layers a second search moved it by a mean 22% (0.24 eV) in r²SCAN+rVV10, and by up to 2 eV, with a change of sign. It moved 78 plain overlayers' shifts by a mean 4%, and seven of those by 0.05 to 0.5 eV."], "members": [{"member": "F", "r²SCAN+rVV10": 1.79, "RPBE": 1.72, "rev-vdW-DF2": 1.68}, {"member": "Cl", "r²SCAN+rVV10": 1.19, "RPBE": 1.17, "rev-vdW-DF2": 1.03}, {"member": "Br", "r²SCAN+rVV10": 1.71, "RPBE": 1.63, "rev-vdW-DF2": 1.44}, {"member": "I", "r²SCAN+rVV10": 1.0, "RPBE": 0.96, "rev-vdW-DF2": 0.75}], "agreement": {"margin": 0.03, "all methods": {"on_each_member's_sign": {"agree": 4, "disagree": 0}, "on_each_pair's_order": {"agree": 6, "disagree": 0}}, "RPBE against r²SCAN+rVV10": {"on_each_member's_sign": {"agree": 4, "disagree": 0}, "on_each_pair's_order": {"agree": 6, "disagree": 0}, "mean_difference": -0.0525, "mean_absolute_difference_as_percent_of_the_mean_size": 3.7, "mean_absolute_difference_in_changes_between_members_as_percent_of_their_mean_size": 7.3}, "rev-vdW-DF2 against r²SCAN+rVV10": {"on_each_member's_sign": {"agree": 4, "disagree": 0}, "on_each_pair's_order": {"agree": 6, "disagree": 0}, "mean_difference": -0.198, "mean_absolute_difference_as_percent_of_the_mean_size": 13.9, "mean_absolute_difference_in_changes_between_members_as_percent_of_their_mean_size": 19.7}}}, {"quantity": "the energy to take off Ag(g), in eV", "methods_and_checks": ["r²SCAN+rVV10. Each value is one local removal from the lowest structure that a search found, with ligands from within 5 Å. What stays behind was only relaxed, so a value is an upper bound, and can jump by several eV between members with the atom that was within reach and how well its hole heals. All the methods share those structures, so their agreement doesn't make such a jump a trend in etching. None has been checked against a measurement. RPBE and rev-vdW-DF2 are single points on the r²SCAN+rVV10 structures and lattice, and of those only rev-vdW-DF2 has dispersion. The cell keeps the untreated lattice, so a modified layer can be strained. Energies have no zero-point, thermal or spin–orbit terms, and none is a barrier."], "members": [{"member": "F", "note": "Bonds cut: 3 Ag–Ag and 4 Ag–F.", "r²SCAN+rVV10": 3.44, "RPBE": 1.97, "rev-vdW-DF2": 2.98}, {"member": "Cl", "note": "Bonds cut: 7 Ag–Ag and 3 Ag–Cl.", "r²SCAN+rVV10": 3.31, "RPBE": 2.08, "rev-vdW-DF2": 2.9}, {"member": "Br", "note": "Bonds cut: 1 Ag–Ag and 4 Ag–Br.", "r²SCAN+rVV10": 3.61, "RPBE": 3.08, "rev-vdW-DF2": 3.29}, {"member": "I", "note": "Bonds cut: 4 Ag–Ag and 4 Ag–I.", "r²SCAN+rVV10": 3.26, "RPBE": 1.87, "rev-vdW-DF2": 2.78}], "agreement": {"margin": 0.03, "all methods": {"on_each_member's_sign": {"agree": 4, "disagree": 0}, "on_each_pair's_order": {"agree": 5, "disagree": 1}}, "RPBE against r²SCAN+rVV10": {"on_each_member's_sign": {"agree": 4, "disagree": 0}, "on_each_pair's_order": {"agree": 5, "disagree": 1}, "mean_difference": -1.15, "mean_absolute_difference_as_percent_of_the_mean_size": 33.9, "mean_absolute_difference_in_changes_between_members_as_percent_of_their_mean_size": 252.5}, "rev-vdW-DF2 against r²SCAN+rVV10": {"on_each_member's_sign": {"agree": 4, "disagree": 0}, "on_each_pair's_order": {"agree": 6, "disagree": 0}, "mean_difference": -0.417, "mean_absolute_difference_as_percent_of_the_mean_size": 12.3, "mean_absolute_difference_in_changes_between_members_as_percent_of_their_mean_size": 44.9}}}, {"quantity": "the energy to take off AgX(g), in eV", "methods_and_checks": ["r²SCAN+rVV10. Each value is one local removal from the lowest structure that a search found, with ligands from within 5 Å. What stays behind was only relaxed, so a value is an upper bound, and can jump by several eV between members with the atom that was within reach and how well its hole heals. All the methods share those structures, so their agreement doesn't make such a jump a trend in etching. None has been checked against a measurement. RPBE and rev-vdW-DF2 are single points on the r²SCAN+rVV10 structures and lattice, and of those only rev-vdW-DF2 has dispersion. The cell keeps the untreated lattice, so a modified layer can be strained. Energies have no zero-point, thermal or spin–orbit terms, and none is a barrier."], "members": [{"member": "Cl", "note": "Bonds cut: 1 Ag–Ag and 6 Ag–Cl. It had 1 of its 1 ligand already.", "r²SCAN+rVV10": 2.4, "RPBE": 0.55, "rev-vdW-DF2": 1.89}, {"member": "Br", "note": "Bonds cut: 1 Ag–Ag and 2 Ag–Br. It had 1 of its 1 ligand already.", "r²SCAN+rVV10": 2.08, "RPBE": 0.95, "rev-vdW-DF2": 1.8}, {"member": "I", "note": "Bonds cut: 4 Ag–Ag and 4 Ag–I. It had 1 of its 1 ligand already.", "r²SCAN+rVV10": 2.55, "RPBE": 0.93, "rev-vdW-DF2": 2.11}], "agreement": {"margin": 0.03, "all methods": {"on_each_member's_sign": {"agree": 3, "disagree": 0}, "on_each_pair's_order": {"agree": 1, "disagree": 1, "too_close_to_tell": 1}}, "RPBE against r²SCAN+rVV10": {"on_each_member's_sign": {"agree": 3, "disagree": 0}, "on_each_pair's_order": {"agree": 1, "disagree": 1, "too_close_to_tell": 1}, "mean_difference": -1.53, "mean_absolute_difference_as_percent_of_the_mean_size": 65.4, "mean_absolute_difference_in_changes_between_members_as_percent_of_their_mean_size": 153.2}, "rev-vdW-DF2 against r²SCAN+rVV10": {"on_each_member's_sign": {"agree": 3, "disagree": 0}, "on_each_pair's_order": {"agree": 3, "disagree": 0}, "mean_difference": -0.41, "mean_absolute_difference_as_percent_of_the_mean_size": 17.5, "mean_absolute_difference_in_changes_between_members_as_percent_of_their_mean_size": 48.9}}}]}